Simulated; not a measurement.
{"formula": "C22H28MnN4O6", "space_group": "P-1", "property": "electric field gradients and quadrupole couplings", "method": {"name": "r²SCAN+rVV10", "program": "dft", "known_error": "In our tests on 74 crystals, none a known magnet or with a U, 83 quadrupole couplings lay typically 10% from the measured ones, but small ones can be far off, and in four salts with nearly degenerate d orbitals Fe's Mössbauer splittings were mostly 1.6 to 3 times too large."}, "notes": ["The gradients are for atoms at rest. Vzz is the tensor's principal value of largest size. A coupling is the size of eQVzz/h, for the isotope's tabulated quadrupole moment Q (Stone, IAEA, INDC(NDS)-0833, 2021). A site's number counts its element's sites in the structure's order.", "The gradients are those of the magnetic state, whose order, uneven filling of the orbitals or slight distortion can give a site a gradient or an asymmetry that the structure's symmetry forbids. Where it makes a site's atoms differ, the largest is given. An NQR line leaves out the hyperfine field of that order, which would split it.", "Our tests had no ²H, and no ¹⁴N in a molecule. Where water or a CH₃, NH₃ or NH₄ group turns, a measured coupling is an average, and can be far smaller.", "The remaining notes are on the crystal's structure and ground state.", "Without a U, the gap in r²SCAN+rVV10 of a compound with moments on an open d shell can be several times too narrow.", "r²SCAN+rVV10 can choose the wrong magnetic order, or give one to a crystal that really has none."], "caution": "Some of these results are doubtful; see the notes after them.", "structure": {"cell": {"a": 5.539, "b": 9.225, "c": 10.6, "alpha": 92.86, "beta": 93.92, "gamma": 101.02}, "sites": [["N", "2i", -0.0107, 0.2242, 0.0869], ["N", "2i", 0.1281, 0.4435, 0.1852], ["H", "2i", 0.0698, 0.387, 0.4257], ["H", "2i", 0.1386, 0.9358, 0.5234], ["H", "2i", 0.1854, 0.4579, 0.8562], ["H", "2i", 0.2009, 0.7613, 0.4799], ["H", "2i", 0.1832, 0.6522, 0.2707], ["H", "2i", 0.2393, 0.3341, 0.6347], ["H", "2i", 0.2323, 0.123, 0.8278], ["H", "2i", 0.3662, 0.7364, 0.9784], ["H", "2i", 0.3498, 0.277, 0.1837], ["H", "2i", 0.3762, 0.1677, 0.4174], ["H", "2i", 0.4075, 0.8609, 0.6914], ["H", "2i", 0.4651, 0.0607, 0.8823], ["H", "2i", 0.4397, 0.6147, 0.1958], ["H", "2i", 0.4788, 0.1244, 0.6564], ["Mn", "1a", 0, 0, 0], ["C", "2i", 0.1068, 0.5558, 0.8654], ["C", "2i", 0.191, 0.6924, 0.9261], ["C", "2i", 0.1819, 0.9216, 0.2664], ["C", "2i", 0.1784, 0.3091, 0.1543], ["C", "2i", 0.2587, 0.4371, 0.4582], ["C", "2i", 0.2849, 0.8785, 0.4962], ["C", "2i", 0.2942, 0.5678, 0.2551], ["C", "2i", 0.354, 0.4087, 0.5771], ["C", "2i", 0.3829, 0.9382, 0.3741], ["C", "2i", 0.403, 0.5286, 0.3801], ["C", "2i", 0.4866, 0.8992, 0.6043], ["O", "2i", 0.0345, 0.1378, 0.7144], ["O", "2i", 0.2461, 0.9699, 0.1604], ["O", "2i", 0.3276, 0.1062, 0.9077]], "relaxed_in": "r²SCAN+rVV10", "starting_structure": "a measured one from the Crystallography Open Database"}, "values": {"sites": {"N1": {"Vzz_1e21_V_per_m2": -6.34, "asymmetry": 0.22, "isotope": "14N", "quadrupole_coupling_size_MHz": 3.13, "highest_NQR_line_MHz": 2.52}, "N2": {"Vzz_1e21_V_per_m2": -5.06, "asymmetry": 0.21, "isotope": "14N", "quadrupole_coupling_size_MHz": 2.5, "highest_NQR_line_MHz": 2.0}, "H1": {"Vzz_1e21_V_per_m2": 2.85, "asymmetry": 0.07, "isotope": "2H", "quadrupole_coupling_size_MHz": 0.197, "highest_NQR_line_MHz": 0.151}, "H2": {"Vzz_1e21_V_per_m2": 2.72, "asymmetry": 0.03, "isotope": "2H", "quadrupole_coupling_size_MHz": 0.188, "highest_NQR_line_MHz": 0.142}, "H3": {"Vzz_1e21_V_per_m2": 2.98, "asymmetry": 0.11, "isotope": "2H", "quadrupole_coupling_size_MHz": 0.206, "highest_NQR_line_MHz": 0.16}, "H4": {"Vzz_1e21_V_per_m2": 2.8, "asymmetry": 0.03, "isotope": "2H", "quadrupole_coupling_size_MHz": 0.194, "highest_NQR_line_MHz": 0.147}, "H5": {"Vzz_1e21_V_per_m2": 2.62, "asymmetry": 0.08, "isotope": "2H", "quadrupole_coupling_size_MHz": 0.181, "highest_NQR_line_MHz": 0.14}, "H6": {"Vzz_1e21_V_per_m2": 2.7, "asymmetry": 0.07, "isotope": "2H", "quadrupole_coupling_size_MHz": 0.186, "highest_NQR_line_MHz": 0.143}, "H7": {"Vzz_1e21_V_per_m2": 2.6, "asymmetry": 0.15, "isotope": "2H", "quadrupole_coupling_size_MHz": 0.18, "highest_NQR_line_MHz": 0.141}, "H8": {"Vzz_1e21_V_per_m2": 2.78, "asymmetry": 0.09, "isotope": "2H", "quadrupole_coupling_size_MHz": 0.192, "highest_NQR_line_MHz": 0.148}, "H9": {"Vzz_1e21_V_per_m2": 2.89, "asymmetry": 0.1, "isotope": "2H", "quadrupole_coupling_size_MHz": 0.2, "highest_NQR_line_MHz": 0.155}, "H10": {"Vzz_1e21_V_per_m2": 2.69, "asymmetry": 0.02, "isotope": "2H", "quadrupole_coupling_size_MHz": 0.186, "highest_NQR_line_MHz": 0.141}, "H11": {"Vzz_1e21_V_per_m2": 2.74, "asymmetry": 0.01, "isotope": "2H", "quadrupole_coupling_size_MHz": 0.189, "highest_NQR_line_MHz": 0.142}, "H12": {"Vzz_1e21_V_per_m2": 3.32, "asymmetry": 0.11, "isotope": "2H", "quadrupole_coupling_size_MHz": 0.229, "highest_NQR_line_MHz": 0.179}, "H13": {"Vzz_1e21_V_per_m2": 2.67, "asymmetry": 0.07, "isotope": "2H", "quadrupole_coupling_size_MHz": 0.185, "highest_NQR_line_MHz": 0.142}, "H14": {"Vzz_1e21_V_per_m2": 2.62, "asymmetry": 0.02, "isotope": "2H", "quadrupole_coupling_size_MHz": 0.181, "highest_NQR_line_MHz": 0.137}, "Mn": {"Vzz_1e21_V_per_m2": -2.05, "asymmetry": 0.8, "Vzz_axis": "towards a neighbouring N", "isotope": "55Mn", "quadrupole_coupling_size_MHz": 16.4, "highest_NQR_line_MHz": 4.47}, "C1": {"Vzz_1e21_V_per_m2": -2.27, "asymmetry": 0.7}, "C2": {"Vzz_1e21_V_per_m2": -2.12, "asymmetry": 0.14}, "C3": {"Vzz_1e21_V_per_m2": 4.12, "asymmetry": 0.49}, "C4": {"Vzz_1e21_V_per_m2": -1.96, "asymmetry": 0.23}, "C5": {"Vzz_1e21_V_per_m2": 2.83, "asymmetry": 0.11}, "C6": {"Vzz_1e21_V_per_m2": -0.5, "asymmetry": 0.67}, "C7": {"Vzz_1e21_V_per_m2": 3.39, "asymmetry": 0.28}, "C8": {"Vzz_1e21_V_per_m2": 3.05, "asymmetry": 0.1}, "C9": {"Vzz_1e21_V_per_m2": 0.43, "asymmetry": 0.8}, "C10": {"Vzz_1e21_V_per_m2": 2.41, "asymmetry": 0.7}, "C11": {"Vzz_1e21_V_per_m2": 0.68, "asymmetry": 0.76}, "O1": {"Vzz_1e21_V_per_m2": -13.2, "asymmetry": 0.41, "isotope": "17O", "quadrupole_coupling_size_MHz": 8.15, "highest_NQR_line_MHz": 2.37}, "O2": {"Vzz_1e21_V_per_m2": -11.0, "asymmetry": 0.9, "isotope": "17O", "quadrupole_coupling_size_MHz": 6.82, "highest_NQR_line_MHz": 1.83}, "O3": {"Vzz_1e21_V_per_m2": -11.4, "asymmetry": 0.9, "isotope": "17O", "quadrupole_coupling_size_MHz": 7.05, "highest_NQR_line_MHz": 1.9}}}, "ground_state": {"method": "r²SCAN+rVV10", "program": "dft", "energy_above_hull_meV_per_atom": 139, "magnetic_order": "ferromagnetic", "kind_of_order_is_decided_in_this_method": false}, "notes_on_the_results": {"notes": ["By Löwdin's projections, Mn's d orbitals hold 5.22 electrons, and dxy + dx²−y² − (dxz + dyz)/2 − dz² is −0.01, with z along the axis of Vzz. These counts move charge from anions to cations, so they compare only between sites with like neighbours, and to about 0.03 electron. A positive imbalance makes Vzz more positive, but uneven p orbitals, which aren't counted, often outweigh it.", "Where the asymmetry is near 1, Vzz's sign and axis say little.", "The remaining notes are on the crystal's structure and ground state.", "The magnetic order is undecided, since the lowest states are too close to rank with confidence."]}, "run_times": {"this_property": ["r²SCAN+rVV10 single point with electric field gradients (61 atoms, 96 k-points, spin-polarised): 1.9 min on 16 vCPUs (AMD EPYC).", "r²SCAN+rVV10 single point (61 atoms, 96 k-points, spin-polarised): 2.8 min on 16 vCPUs (AMD EPYC).", "Together these used 75 vCPU-minutes."]}}